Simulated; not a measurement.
{"formula": "BaNi2Ga9", "space_group": "P6/mmm", "property": "Bader charges", "method": {"name": "r²SCAN, with Bader's analysis of the density", "program": "our DFT code", "known_error": "In our tests on over 100 crystals, our DFT code's and VASP's mean charges of an element differed by 0.01 e in the median, and by about 0.3 e at most, in perchlorates, where our DFT code's match a calculation with all the electrons."}, "notes": ["Sites are numbered by element in the order of the structure's list, and are given only where an element's atoms differ by 0.05 e or more.", "A Bader charge is not an oxidation state: in a salt it's usually smaller, and in an alloy it also counts how the atoms share the space.", "Our own script averages the atoms' charges, and gives any maximum of the density on a bond between two like atoms of a non-metal or metalloid to those atoms.", "Electrons between the atoms, as in an electride, count as an atom's unless the density has a maximum there."], "structure": {"cell": {"a": 7.902, "c": 3.992}, "sites": [["Ba", "1a", 0, 0, 0], ["Ni", "2c", "1/3", "2/3", 0], ["Ga", "3f", 0.5, 0, 0], ["Ga", "6m", 0.2109, 0.4218, 0.5]], "relaxed_in": "r²SCAN", "starting_structure": "a calculated one from the Alexandria database"}, "values": {"mean_charges_e": {"Ba": 1.24, "Ni": -0.64, "Ga": 0.0}, "charges_of_unlike_sites_e": {"Ga1": 0.13, "Ga2": -0.06}, "mean_basin_volumes_Å3": {"Ba": 27.0, "Ni": 13.7, "Ga": 17.9}}, "ground_state": {"method": "r²SCAN", "program": "our DFT code", "energy_above_hull_meV_per_atom": 73, "magnetic_order": "none"}, "run_times": {"this_property": ["Our DFT code, r²SCAN single point with Bader charges (12 atoms, 637 k-points): 38 s on 4 vCPUs (AMD EPYC)."]}}